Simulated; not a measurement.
{"formula": "VCo4Ga3", "space_group": "I4/mmm", "property": "magnetic moments under pressure", "method": {"name": "r²SCAN, from cells of slightly less and more volume with the shape and atoms relaxed, at 0 K", "program": "dft", "known_error": "In our tests of r²SCAN on three strongly magnetic metals, the net moment's fall with pressure was within 12% of the measured one in two of them, but three times too small in YFe₂, and in 29 crystals whose d ln m/d ln V was 1 or more, another meta-GGA found no magnetic order in half, and typically differed by a factor of two in the rest."}, "notes": ["The remaining notes are on the crystal's structure and ground state.", "r²SCAN puts the magnetic metals Cr, Fe and Co too low in energy beside many of their compounds, so one that has been made can seem unstable, most of all where that element is among its competing phases.", "r²SCAN can give a metal moments that are too large, or that the real one lacks, and can choose the wrong order."], "caution": "The crystal's structure or ground state is in some doubt; see the notes after the results.", "values": {"log_moment_slope_with_log_volume": 1.91, "hydrostatic_bulk_modulus_GPa": 186}, "structure": {"cell": {"a": 4.069, "c": 11.347}, "sites": [["V", "2a", 0, 0, 0], ["Co", "8g", 0, 0.5, 0.1222], ["Ga", "2b", 0, 0, 0.5], ["Ga", "4e", 0, 0, 0.2473]], "relaxed_in": "r²SCAN", "starting_structure": "a calculated one from the Alexandria database"}, "ground_state": {"method": "r²SCAN", "program": "dft", "energy_above_hull_meV_per_atom": 5, "magnetic_order": "antiferromagnetic", "kind_of_order_is_decided_in_this_method": false}, "notes_on_the_results": {"notes": ["With 2% less and more volume (steps of 0.02 in ln V), and the shape and atoms relaxed, in the same magnetic order, the pressure changes by +3.91 and −3.54 GPa, which is a bulk modulus of 186 GPa. Each 1% of volume changes a by 0.32% and c by 0.36%.", "The integral of the spin density's size, which is 0.60 μB per atom, changes by −3.80% when squeezed and by +3.85% when stretched, so d ln m/d ln V is 1.91.", "The remaining notes are on the crystal's structure and ground state.", "The magnetic order is undecided, since the lowest states are too close to rank with confidence."]}, "run_times": {"this_property": ["r²SCAN relaxation in a fixed cell, 5 runs (16 atoms, 432 k-points, spin-polarised): from 14 s (1 step) to 50 s (3 steps) on 16 vCPUs (AMD EPYC), summing to 2.6 min."]}}